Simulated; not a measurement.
{"formula": "MnNi4Cu", "space_group": "P2_1/m", "property": "Bader charges", "method": {"name": "r²SCAN, with Bader's analysis of the density", "program": "our DFT code", "known_error": "In our tests on over 100 crystals, our DFT code's and VASP's mean charges of an element differed by 0.01 e in the median, and by about 0.3 e at most, in perchlorates, where our DFT code's match a calculation with all the electrons."}, "notes": ["Sites are numbered by element in the order of the structure's list, and are given only where an element's atoms differ by 0.05 e or more.", "A Bader charge is not an oxidation state: in a salt it's usually smaller, and in an alloy it also counts how the atoms share the space.", "Our own script averages the atoms' charges, and gives any maximum of the density on a bond between two like atoms of a non-metal or metalloid to those atoms.", "Electrons between the atoms, as in an electride, count as an atom's unless the density has a maximum there.", "The remaining notes are on the crystal's structure and ground state.", "r²SCAN can give a metal moments that are too large, or that the real one lacks, and can choose the wrong order."], "values": {"mean_charges_e": {"Mn": 0.68, "Ni": -0.14, "Cu": -0.11}, "charges_of_unlike_sites_e": {"Ni1": -0.12, "Ni2": -0.05, "Ni3": -0.2}, "mean_basin_volumes_Å3": {"Mn": 10.2, "Ni": 11.4, "Cu": 11.2}}, "structure": {"cell": {"a": 4.314, "b": 5.047, "c": 6.14, "beta": 91.19}, "sites": [["Mn", "2e", 0.1702, 0.25, 0.3342], ["Ni", "2a", 0, 0, 0], ["Ni", "2e", 0.4986, 0.25, 0.9959], ["Ni", "4f", 0.3323, 0.0037, 0.6738], ["Cu", "2e", 0.827, 0.25, 0.6651]], "relaxed_in": "r²SCAN", "starting_structure": "a calculated one from the Alexandria database"}, "ground_state": {"method": "r²SCAN", "program": "our DFT code", "energy_above_hull_meV_per_atom": 63, "magnetic_order": "ferromagnetic"}, "run_times": {"this_property": ["Our DFT code, r²SCAN single point with Bader charges (12 atoms, 630 k-points, spin-polarised): 2.4 min on 16 vCPUs (Intel Xeon)."]}}